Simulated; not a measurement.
{"title": "HF breaking the last Si–O back bond of (*O)SiF₃, with a neighbouring group of the surface as the proton's relay, on amorphous SiO₂ with 1.4 free OH per nm² (after 2 HF), at site 2", "sort": "cleavage of the last back bond", "process": "chemical etching, by neutral molecules or atoms in a vacuum, with no ions, light or solvent", "equation": "(*O)SiF₃ + HF(g) → *OH + SiF₄(g)", "notation": "A star marks an atom that is bound to the rest of the solid, a dot a dangling bond, and (g) one molecule or atom in the gas.", "surface": "amorphous SiO₂ with 1.4 free OH per nm². On the reacting Si atom, F took the place of OH. The surface had already been through (*O)₃SiF + HF(g) → (*O)₂SiF₂ + *OH. Then came (*O)₂SiF₂ + HF(g) → (*O)SiF₃ + *OH. Each earlier step gave the lowest such product that a search found, whatever its barrier. The values are those of this slab's site 2 alone, and a glass's other sites can differ widely, even with the same formula.", "molecules": ["HF, hydrogen fluoride"], "series": [{"series": "A molecule breaks one of a surface atom's bonds (the etchant: HF; the surface: amorphous SiO₂ with 1.4 free OH per nm²; the site: 2; the bond: to *O (a back bond); the atom's end groups: F₃; the atom's bonds to the solid: 1; the earlier steps: 2 × HF)", "what_changes": "the proton's relay", "here": "a group of the surface"}, {"series": "A molecule breaks one of a surface atom's bonds (the etchant: HF; the proton's relay: a group of the surface; the atom's end groups: F₃; the atom's bonds to the solid: 1; the earlier steps: 2 × HF; the kind of bond: one to the solid)", "what_changes": "the surface and its site", "here": "amorphous SiO₂ with 1.4 free OH per nm²; site 2; (*O)SiF₃; bond to *O (a back bond)"}, {"series": "A molecule breaks one of a surface atom's bonds (the etchant: HF; the proton's relay: a group of the surface; the surface: amorphous SiO₂ with 1.4 free OH per nm²; the site: 2; the atom's end groups at first: F; the kind of bond: one to the solid; the earlier steps' gas: HF)", "what_changes": "the number of earlier steps on that atom", "here": "2, (*O)SiF₃, bond to *O (a back bond)"}], "method": {"slab": "The slab was cut from a glass that the learned potential PET-MAD-S 1.6 quenched from the melt, and that r²SCAN+rVV10 relaxed to zero stress. Its lower part is held, and the cut bonds there are capped with H or OH. That potential chose which silanols to condense, and annealed the top, and r²SCAN+rVV10 then chose among several forms. For this record DFT relaxed all but the 34 held atoms of the slab's 98 (Si₂₉H₉O₅₇F₃), in a periodic cell of 12.05 by 12.04 Å at 91° (1.45 nm²) that is 25 Å high. The cell's sides and the held atoms' places were set beforehand, with our DFT code, another plane-wave PAW code.", "dft": "Plane-wave PAW DFT in VASP 6.6.1, with a cutoff of 500 eV, the Γ point alone, Gaussian smearing of 0.01 eV and a dipole correction. Each gas is one molecule in a box, at the same cutoff. The PAW datasets are VASP's F_GW_new, H_GW, O_GW_new and Si, whose projectors are applied in real space on slabs. Structures were converged on r²SCAN+rVV10's own forces, to 0.03 eV/Å unless a doubt says otherwise, by our optimiser, in which a learned potential only chooses the next point. A few later relaxations took BFGS steps instead. Each energy is then a single point from a fresh start, with its total moment held at a whole number. Where a closed shell on a slab had orbitals that polarise easily, or a narrow gap, a start with opposed moments was tried too, and a triplet if that won, if the gap was narrow or, in r²SCAN+rVV10, if one atom had filled and empty levels close together. A molecule with a small gap was tried at other total moments. Other methods began from r²SCAN+rVV10's moments, and on a slab kept an open shell's total. The lowest state is given, and that search can miss a lower one. The values in HSE06-D3(BJ), rev-vdW-DF2 and RPBE are such single points on r²SCAN+rVV10's structures, and not those methods' own minima or saddles. RPBE has no dispersion term, so can put a state that dispersion binds, as it does a large adsorbed molecule, far too high. Short launches in RPBE start each run, seed its spins, and print the charges of r²SCAN+rVV10's orbitals, which they then hold still. Their energies and forces, of which VASP can warn, aren't used. HSE06's exact exchange is on VASP's coarser grid (PRECFOCK = Fast), which by an estimate puts about 1% of such cases off by 0.02 to 0.05 eV, or over 10% of a small value.", "search": "Paths were searched with the potential PET-MAD (PET-MAD-S 1.6, learned from r²SCAN without spin), with D3(BJ) added. From 1 choice of reacting atoms it relaxed 152 poses with the bonds half made, tried to climb from 2 of them to saddles, and drove the bonds from 42 other starts, and found 1 path. 3 of the lowest paths were then tried in DFT. The record gives one that runs downhill from the gas if there is one, and otherwise the lowest, preferring those without side reactions. Each saddle has a negative curvature in DFT, and was followed down on both sides. A lower path, or another reaction altogether, may exist. Any barrier between the gas and the path's start wasn't searched for in DFT. Beside those counts, a second search from 21 new starts, with another learned potential, offered DFT two further paths. The path that is given came from it. The lowest product was also sought by a second search, from new starts. Paths were only sought at the bonds that have a relay nearby, but products at any of the site's like bonds. DFT also relaxed an adsorbed form that was built from a like step's. That gave the adsorbed complex.", "clusters": "A value “on a cluster” is the slab's in HSE06-D3(BJ), plus the named method's less HSE06-D3(BJ)'s on H4F4O4Si2, which is cut from each structure around the reacting atoms, with H on its 2 cut bonds. A gas is its own cluster. Those runs are PySCF's, all-electron and scalar-relativistic (X2C), with density fitting and no counterpoise correction. The functionals are in x2c-TZVPPall with added diffuse functions, and the VV10 and rVV10 terms are evaluated on densities that were converged without them. CCSD(T) is on restricted Hartree–Fock orbitals in x2c-TZVPPall, with a frozen core, and without the empty natural orbitals that MP2 and HSE06 hardly fill. MP2 adds those orbitals and the step to x2c-QZVPPall with diffuse functions, without extrapolating. Whatever the cluster leaves out, such as most of a molecule's binding by dispersion, stays the hybrid's. In six steps of deposition, ωB97M-V's values on a cluster lay a mean 0.07 eV (6%) from its values on the whole slab in our DFT code, mostly binding more, and 0.19 eV (25%) for one adsorption.", "zero_point_terms": "They are harmonic, from the vibrations of 10 atoms at and around the reacting bonds, with all the others held. DFT's are from central differences of 0.03 Å, which soften the turning of an X–H, so that a free H₂'s or HF's reads up to about 200i cm⁻¹. "}, "known_errors": ["Where 17 saddles from the same search were set against experiments, mostly for small molecules on silicon and metals, r²SCAN+rVV10's energy from the gas was off by 0.38 eV on average (70% of their mean size), and too low in 16. Against seven measured activation energies of eliminations from silanes, halodisilanes and germanes in the gas, r²SCAN+rVV10 with zero-point terms was off by 0.18 eV on average (8%), and missed our mark on the changes between like reactions (0.28 eV off, or about 100% of their mean size). On those molecules ωB97M-V (7%) and CCSD(T) (5%) met our marks. The highest step of one atom's removal didn't predict the measured activation energies of eight whole etches of Si and SiO₂, and missed our mark. Three of those, all by halogens or their atoms, had a stage for which no path to a stable product was found, and the other five were off by 0.8 eV on average (about 80%). These checks, and any counts of repeated searches, are from calculations in our DFT code, another code. The quickest 26 of 28 steps that were searched afresh in both codes had the same sort of outcome, though in one a search found only a part of the path. Their r²SCAN+rVV10 barriers and other energies differed by a mean 0.018 eV (under 2%), and by at most 0.05 eV but for two reaction energies (0.13 and 0.28 eV), whose searches probably found different products. The other 2 weren't compared.", "In a random 44 steps with a whole barrier, a harder search from another seed moved that by a mean 0.04 eV (3%), and lowered no highest saddle by over 0.05 eV, but in two it found only a barrier 0.3 or 0.5 eV (5 or 48%) higher. Of eight with a partial or stray path, it lowered one by 1.05 eV (75% of those barriers' mean). Of 11 with no barrier, it gave a saddle in one. ", "Energies are electronic ones, extrapolated to no smearing, with no zero-point, thermal or entropy terms and no spin–orbit coupling. They hold for this slab and coverage, and the slab's size wasn't varied for this case.", "A surface that earlier steps prepared may not be in its lowest form. "], "doubts": ["This is one patch of 1.5 nm² of one glass, whose sites differ from each other and from other patches'. It has strained small rings, and hollows about 5 Å deep. Its two silanols are a vicinal pair, with no hydrogen bond. One top Si is strongly flattened, and may be unusually reactive.", "Some of these results are doubtful; see the notes after them."], "reacting_bonds": {"mechanism_searched": "The reacting Si atom gains F, and the O atom from which it parts gains H. The proton goes by way of a neighbouring group of the surface, which takes it and gives up one of its own.", "site_and_mechanism": "by a relay", "bonds_to_form": ["Si72–F99", "O92–H100", "O70–H93"], "bonds_to_break": ["F99–H100", "O92–H93", "Si72–O70"]}, "outcome": "Two saddles were found on the path.", "values": [{"quantity": "barrier", "definition": "The energy of saddle 2 less that of the adsorbed complex. It's the path's largest rise from a minimum to a later saddle. The path itself starts 0.19 eV above the latter, and no barrier between those two was calculated.", "eV": {"r²SCAN+rVV10": 2.09, "CCSD(T) on a cluster": null, "HSE06-D3(BJ)": 2.16, "rev-vdW-DF2": 1.98, "RPBE": 1.92, "ωB97M-V on a cluster": null}, "agreement": "The slab's 3 methods with dispersion span 0.18 eV, or 9% of r²SCAN+rVV10's value.", "zero_point_term_to_add_eV": {"r²SCAN+rVV10": -0.07}}, {"quantity": "saddle's energy from the gas", "definition": "The energy of saddle 2 less that of the reactants apart. It's negative where the saddle lies below the gas's level.", "eV": {"r²SCAN+rVV10": 1.4, "CCSD(T) on a cluster": 1.75, "HSE06-D3(BJ)": 1.6, "rev-vdW-DF2": 1.39, "RPBE": 1.79, "ωB97M-V on a cluster": 1.6}, "agreement": "The slab's 3 methods with dispersion agree on the sign, and span 0.21 eV, or 15% of r²SCAN+rVV10's value. RPBE, without dispersion, has the same sign as r²SCAN+rVV10.", "zero_point_term_to_add_eV": {"r²SCAN+rVV10": 0.02}}, {"quantity": "reverse barrier", "definition": "The energy of saddle 2 less that of the path's end. It's the largest such rise on the way back from the path's end.", "eV": {"r²SCAN+rVV10": 1.75, "CCSD(T) on a cluster": 1.98, "HSE06-D3(BJ)": 1.81, "rev-vdW-DF2": 1.65, "RPBE": 1.84, "ωB97M-V on a cluster": 1.86}, "agreement": "The slab's 3 methods with dispersion span 0.16 eV, or 9% of r²SCAN+rVV10's value.", "zero_point_term_to_add_eV": {"r²SCAN+rVV10": -0.07}}, {"quantity": "adsorption energy", "definition": "The energy of the adsorbed complex less that of the reactants apart. It's negative where the gas binds, before it reacts. Only places near the reacting sites were searched.", "eV": {"r²SCAN+rVV10": -0.68, "CCSD(T) on a cluster": null, "HSE06-D3(BJ)": -0.56, "rev-vdW-DF2": -0.59, "RPBE": -0.13, "ωB97M-V on a cluster": null}, "agreement": "The slab's 3 methods with dispersion agree on the sign, and span 0.12 eV, or 18% of r²SCAN+rVV10's value. RPBE, without dispersion, has the same sign as r²SCAN+rVV10.", "zero_point_term_to_add_eV": {"r²SCAN+rVV10": 0.08}}, {"quantity": "reaction energy", "definition": "The energy of the products apart less that of the reactants apart. It's negative where the step releases energy. The surface after was relaxed from this path's end, and may not be in its lowest form.", "eV": {"r²SCAN+rVV10": 0.0, "CCSD(T) on a cluster": 0.06, "HSE06-D3(BJ)": 0.08, "rev-vdW-DF2": -0.03, "RPBE": -0.39, "ωB97M-V on a cluster": 0.06}, "agreement": "The slab's 3 methods with dispersion lie on both sides of zero, and span 0.11 eV.", "zero_point_term_to_add_eV": {"r²SCAN+rVV10": 0.06}}, {"quantity": "reaction energy to the lowest product found", "definition": "The same equation's energy, to the lowest product of a separate search over sites and conformers, which a learned potential proposed and DFT relaxed. No path to that product was calculated. This case's series take this value. Its route or site: by a relay. In it O70 is bonded to H93 and Si79; O92 is bonded to H100 and Si79; H93 is bonded to O70; H100 is bonded to O92.", "eV": {"r²SCAN+rVV10": -0.11, "HSE06-D3(BJ)": -0.03, "rev-vdW-DF2": -0.15, "RPBE": -0.47}, "agreement": "The slab's 3 methods with dispersion agree on the sign, and span 0.12 eV, or 109% of r²SCAN+rVV10's value. RPBE, without dispersion, has the same sign as r²SCAN+rVV10."}, {"quantity": "reaction energy before anything leaves", "definition": "The energy of the path's end less that of the reactants apart.", "eV": {"r²SCAN+rVV10": -0.35, "CCSD(T) on a cluster": -0.23, "HSE06-D3(BJ)": -0.21, "rev-vdW-DF2": -0.26, "RPBE": -0.05, "ωB97M-V on a cluster": -0.26}, "agreement": "The slab's 3 methods with dispersion agree on the sign, and span 0.14 eV, or 40% of r²SCAN+rVV10's value. RPBE, without dispersion, has the same sign as r²SCAN+rVV10.", "zero_point_term_to_add_eV": {"r²SCAN+rVV10": 0.09}}, {"quantity": "desorption energy of what leaves", "definition": "The energy of the products apart less that of the path's end. It includes the surface's relaxation afterwards, and no barrier to it was searched for.", "eV": {"r²SCAN+rVV10": 0.35, "CCSD(T) on a cluster": 0.29, "HSE06-D3(BJ)": 0.29, "rev-vdW-DF2": 0.23, "RPBE": -0.34, "ωB97M-V on a cluster": 0.32}, "agreement": "The slab's 3 methods with dispersion agree on the sign, and span 0.12 eV, or 34% of r²SCAN+rVV10's value. RPBE, without dispersion, has the opposite sign to r²SCAN+rVV10.", "zero_point_term_to_add_eV": {"r²SCAN+rVV10": -0.02}}], "rate_constants": {"about": "log₁₀ of rates in s⁻¹ over one saddle at one site, by harmonic transition-state theory. Each takes its method's energies, and r²SCAN+rVV10's quantum vibrations of the atoms that the zero-point terms cover, with those under 50 cm⁻¹ raised to that. The spread is that of the methods with dispersion. It isn't the whole error, since tunnelling, other paths, anharmonic motion and the other atoms' entropy are left out. None is given where a barrier is too low for the theory, or from a molecule that the method binds by under 3kT. They haven't been checked against measurements, and aren't rates of growth or etching.", "tables": [{"of": "From the gas over saddle 2. It's for a free site and an ideal gas at 1 Torr, and holds while adsorbed molecules mostly desorb again. None is given where they would mostly fill the site.", "rates": [{"celsius": 25, "log10_per_second": {"r²SCAN+rVV10": null, "CCSD(T) on a cluster": -27.1, "HSE06-D3(BJ)": -24.5, "rev-vdW-DF2": -20.9, "RPBE": -27.8, "ωB97M-V on a cluster": -24.6}}, {"celsius": 250, "log10_per_second": {"r²SCAN+rVV10": -11.2, "CCSD(T) on a cluster": -14.5, "HSE06-D3(BJ)": -13.0, "rev-vdW-DF2": -11.0, "RPBE": -14.9, "ωB97M-V on a cluster": -13.1}, "spread_in_decades": 3.5}, {"celsius": 600, "log10_per_second": {"r²SCAN+rVV10": -5.8, "CCSD(T) on a cluster": -7.8, "HSE06-D3(BJ)": -6.9, "rev-vdW-DF2": -5.7, "RPBE": -8.0, "ωB97M-V on a cluster": -6.9}, "spread_in_decades": 2.1}]}, {"of": "From the adsorbed complex over saddle 2. The molecule can desorb instead, so this doesn't rank gases by how readily they react.", "rates": [{"celsius": 25, "log10_per_second": {"r²SCAN+rVV10": -21.6, "HSE06-D3(BJ)": -22.8, "rev-vdW-DF2": -19.7, "RPBE": null}, "spread_in_decades": 3.1}, {"celsius": 250, "log10_per_second": {"r²SCAN+rVV10": -6.9, "HSE06-D3(BJ)": -7.6, "rev-vdW-DF2": -5.8, "RPBE": null}, "spread_in_decades": 1.8}, {"celsius": 600, "log10_per_second": {"r²SCAN+rVV10": 0.9, "HSE06-D3(BJ)": 0.5, "rev-vdW-DF2": 1.5, "RPBE": null}, "spread_in_decades": 1.0}]}, {"of": "Backwards from the path's end over saddle 2. The molecule can desorb instead, so this doesn't rank gases by how readily they react.", "rates": [{"celsius": 25, "log10_per_second": {"r²SCAN+rVV10": -16.4, "CCSD(T) on a cluster": -20.4, "HSE06-D3(BJ)": -17.4, "rev-vdW-DF2": -14.7, "RPBE": null, "ωB97M-V on a cluster": -18.3}, "spread_in_decades": 5.7}, {"celsius": 250, "log10_per_second": {"r²SCAN+rVV10": -4.4, "CCSD(T) on a cluster": -6.6, "HSE06-D3(BJ)": -4.9, "rev-vdW-DF2": -3.4, "RPBE": null, "ωB97M-V on a cluster": -5.4}, "spread_in_decades": 3.2}, {"celsius": 600, "log10_per_second": {"r²SCAN+rVV10": 2.0, "CCSD(T) on a cluster": 0.7, "HSE06-D3(BJ)": 1.7, "rev-vdW-DF2": null, "RPBE": null, "ωB97M-V on a cluster": 1.4}}]}]}, "notes": ["Where two minima follow each other on the path, the saddle between them wasn't located. They can differ in conformation or in bonding.", "CCSD(T) on a cluster gave no energy for the adsorbed complex. That calculation wasn't run.", "ωB97M-V on a cluster gave no energy for the adsorbed complex. That calculation wasn't run."], "states": {"about": "All of these are r²SCAN+rVV10's, unless a key names another method. An atom's number is its place in the cell, and a bonded neighbour is any atom within about 1.3 times the sum of the covalent radii, which at a saddle can be a mere contact. Energies count from the surface before the step, with any arriving gas far away. An imaginary wavenumber is from DFT's curvature along a direction that the optimiser's model gave, so its size is roughly a lower limit. Stiff vibrations are the harmonic ones above 1300 cm⁻¹, of the atoms around the reacting bonds alone. A slab's gap and edges are those of the whole thin slab at its k-points, surface states and underside included, so they aren't the material's own. Where a molecule has no bound empty level, its LUMO is a state of its box. The dipole is the whole cell's, and is positive where its positive end is on top. Bader's charges are from VASP's smooth valence density, in basins that critic2 found, and in tests lay up to 0.23 e from those of our DFT code (about 6% of Si's, and 10% of H's). ", "in_order": [{"state": "the surface before the step", "is": "a minimum", "lengths_Å": {"O70–H93": 3.05, "O92–H93": 0.96, "Si72–O70": 1.59}, "stiff_vibrations_per_cm": [3856], "bonded_neighbours_Å": {"O70": "Si72 1.59, Si79 1.62", "Si72": "F94 1.56, F95 1.57, F97 1.58, O70 1.59", "O92": "H93 0.96, Si79 1.61", "H93": "O92 0.96"}, "bader_charges_e": {"O70": -1.62, "Si72": 3.29, "O92": -1.48, "H93": 0.69}, "gap_eV": {"r²SCAN+rVV10": 5.93, "HSE06-D3(BJ)": 7.06}, "band_edges_from_the_vacuum_eV": {"r²SCAN+rVV10": {"highest_filled": -8.31, "lowest_empty": -2.38}, "HSE06-D3(BJ)": {"highest_filled": -9.25, "lowest_empty": -2.19}}, "dipole_e_Å": -0.7, "angles_deg": {"Si72–O70–Si79": 143}}, {"state": "the arriving gas", "is": "a molecule of HF", "lengths_Å": {"F99–H100": 0.92}, "stiff_vibrations_per_cm": [4055], "bonded_neighbours_Å": {"F99": "H100 0.92", "H100": "F99 0.92"}, "bader_charges_e": {"F99": -0.77, "H100": 0.77}, "homo_lumo_gap_eV": {"r²SCAN+rVV10": 9.72, "HSE06-D3(BJ)": 10.73}}, {"state": "the adsorbed complex", "is": "a minimum off the path, the lowest that was found with the gas whole, which may lie at another site", "energy_eV": -0.68, "lengths_Å": {"F99–H100": 0.97, "H100–O60": 1.51, "F99–H96": 1.74}, "stiff_vibrations_per_cm": [3046, 3822], "bonded_neighbours_Å": {"O60": "H98 0.97, Si46 1.64", "H96": "O91 0.97", "F99": "H100 0.97", "H100": "F99 0.97"}, "bader_charges_e": {"O60": -1.46, "H96": 0.72, "F99": -0.82, "H100": 0.79, "sum over the atoms from the gas": -0.04}, "gap_eV": {"r²SCAN+rVV10": 5.9, "HSE06-D3(BJ)": 7.05}, "dipole_e_Å": -0.86}, {"state": "the path's start", "is": "a minimum", "energy_eV": -0.5, "lengths_Å": {"Si72–F99": 3.41, "O92–H100": 1.64, "O70–H93": 3.43, "F99–H100": 0.95, "O92–H93": 0.96, "Si72–O70": 1.59}}, {"state": "saddle 1", "is": "a saddle", "energy_eV": 0.73, "lengths_Å": {"Si72–F99": 1.61, "O92–H100": 0.96, "O70–H93": 2.47, "F99–H100": 3.95, "O92–H93": 1.03, "Si72–O70": 1.73}, "angles_deg": {"H100–F99–Si72": 82, "O70–Si72–F99": 92, "F99–H100–O92": 46, "H93–O92–H100": 119, "O92–H93–O70": 83, "Si72–O70–H93": 74}, "imaginary_wavenumber_per_cm": 301, "stiff_vibrations_per_cm": [1500, 2667, 3796], "bonded_neighbours_Å": {"O70": "Si79 1.55, Si72 1.73", "Si72": "F94 1.59, F99 1.61, F97 1.66, F95 1.70, O70 1.73", "O92": "H100 0.96, H93 1.03, Si79 1.76", "H93": "O92 1.03", "F99": "Si72 1.61", "H100": "O92 0.96"}, "bader_charges_e": {"O70": -1.59, "Si72": 3.3, "O92": -1.42, "H93": 0.73, "F99": -0.85, "H100": 0.7}, "gap_eV": {"r²SCAN+rVV10": 5.61, "HSE06-D3(BJ)": 6.66}, "dipole_e_Å": -0.63}, {"state": "intermediate 1", "is": "a minimum", "energy_eV": 0.65, "lengths_Å": {"Si72–F99": 1.61, "O92–H100": 0.97, "O70–H93": 2.43, "F99–H100": 4.33, "O92–H93": 1.04, "Si72–O70": 1.73}}, {"state": "intermediate 2", "is": "a minimum", "energy_eV": 0.54, "lengths_Å": {"Si72–F99": 1.64, "O92–H100": 0.97, "O70–H93": 2.38, "F99–H100": 5.23, "O92–H93": 1.04, "Si72–O70": 1.76}}, {"state": "saddle 2", "is": "a saddle", "energy_eV": 1.4, "lengths_Å": {"Si72–F99": 1.6, "O92–H100": 0.97, "O70–H93": 1.37, "F99–H100": 4.72, "O92–H93": 1.17, "Si72–O70": 2.0}, "angles_deg": {"H100–F99–Si72": 69, "O70–Si72–F99": 83, "F99–H100–O92": 52, "H93–O92–H100": 115, "O92–H93–O70": 126, "Si72–O70–H93": 123}, "imaginary_wavenumber_per_cm": 1211, "stiff_vibrations_per_cm": [2052, 3761], "bonded_neighbours_Å": {"O70": "Si79 1.61, Si72 2.00", "Si72": "F95 1.59, F94 1.60, F99 1.60, F97 1.60, O70 2.00", "O92": "H100 0.97, H93 1.17, Si79 1.76", "H93": "O92 1.17, Si79 1.83", "F99": "Si72 1.60", "H100": "O92 0.97"}, "bader_charges_e": {"O70": -1.5, "Si72": 3.3, "O92": -1.38, "H93": 0.64, "F99": -0.84, "H100": 0.69}, "gap_eV": {"r²SCAN+rVV10": 5.71, "HSE06-D3(BJ)": 6.77}, "dipole_e_Å": -0.29, "other_bonds_since_the_reactants": "Si79–H93 formed"}, {"state": "the path's end", "is": "a minimum", "energy_eV": -0.35, "lengths_Å": {"Si72–F99": 1.57, "O92–H100": 0.96, "O70–H93": 0.96, "F99–H100": 5.81, "O92–H93": 2.59, "Si72–O70": 2.88}, "stiff_vibrations_per_cm": [3794, 3865], "bonded_neighbours_Å": {"O70": "H93 0.96, Si79 1.63", "Si72": "F94 1.56, F95 1.56, F97 1.56, F99 1.57", "O92": "H100 0.96, Si79 1.62", "H93": "O70 0.96", "F99": "Si72 1.57", "H100": "O92 0.96"}, "bader_charges_e": {"O70": -1.47, "Si72": 3.3, "O92": -1.45, "H93": 0.69, "F99": -0.83, "H100": 0.66}, "gap_eV": {"r²SCAN+rVV10": 5.9, "HSE06-D3(BJ)": 6.99}, "dipole_e_Å": -0.21}, {"state": "the surface after the step", "is": "a minimum", "lengths_Å": {"O92–H100": 0.96, "O70–H93": 0.96, "O92–H93": 2.89}, "stiff_vibrations_per_cm": [3841, 3862], "bonded_neighbours_Å": {"O70": "H93 0.96, Si79 1.63", "O92": "H100 0.96, Si79 1.62", "H93": "O70 0.96", "H100": "O92 0.96"}, "bader_charges_e": {"O70": -1.44, "O92": -1.48, "H93": 0.66, "H100": 0.68}, "gap_eV": {"r²SCAN+rVV10": 5.92, "HSE06-D3(BJ)": 6.98}, "band_edges_from_the_vacuum_eV": {"r²SCAN+rVV10": {"highest_filled": -7.64, "lowest_empty": -1.72}, "HSE06-D3(BJ)": {"highest_filled": -8.57, "lowest_empty": -1.58}}, "dipole_e_Å": -0.13}, {"state": "the leaving gas", "is": "a molecule of SiF₄", "lengths_Å": {"Si72–F99": 1.56}, "bonded_neighbours_Å": {"Si72": "F97 1.56, F95 1.56, F94 1.56, F99 1.56", "F99": "Si72 1.56"}, "bader_charges_e": {"Si72": 3.3, "F99": -0.82}, "homo_lumo_gap_eV": {"r²SCAN+rVV10": 10.5, "HSE06-D3(BJ)": 11.51}}]}, "structures": {"about": "Positions in Å of the reacting groups and the atoms that hold them, with the vacuum along +z. The minima and saddles are r²SCAN+rVV10's. The slab is periodic in its plane, so two bonded atoms may be printed a cell apart.", "the path's start": "O70 9.92 6.94 15.16; Si72 8.55 7.47 15.79; Si79 11.47 6.59 15.08; O92 11.66 5.29 16.07; H93 12.52 5.10 16.45; F94 7.94 8.56 14.86; F95 8.83 8.12 17.19; F97 7.50 6.33 15.99; F99 9.44 4.43 17.08; H100 10.30 4.65 16.73", "saddle 1": "O70 10.05 6.71 15.56; Si72 8.94 5.75 16.49; Si79 11.53 6.62 15.10; O92 12.10 5.28 16.10; H93 11.42 5.12 16.86; F94 7.95 6.99 16.57; F95 10.21 5.38 17.56; F97 7.97 4.87 17.50; F99 8.91 4.60 15.36; H100 12.81 4.65 15.95", "saddle 2": "O70 9.81 6.51 15.27; Si72 8.40 7.76 15.92; Si79 11.39 6.62 14.95; O92 11.54 5.28 16.08; H93 10.40 5.57 16.08; F94 8.73 8.51 14.55; F95 9.37 7.97 17.16; F97 7.24 8.77 16.39; F99 7.51 6.44 15.91; H100 12.00 5.42 16.91", "the path's end": "O70 10.01 6.36 15.32; Si72 8.10 8.40 16.03; Si79 11.63 6.37 15.10; O92 12.22 5.13 15.96; H93 9.70 5.74 15.99; F94 8.52 8.60 14.54; F95 9.31 8.65 16.99; F97 6.97 9.41 16.40; F99 7.52 6.96 16.27; H100 13.07 5.22 16.40"}, "notes_on_the_results": {"doubts": ["Another proposed path, which might be lower, came to nothing in DFT. It reacted in another way first."]}, "run_times": ["search for the lowest product with the learned potential PET-MAD and D3(BJ), 4 runs (96 to 100 atoms): 282 to 741 s each on 16 vCPUs (AMD EPYC, Intel Xeon).", "relaxations with the learned potential PET-MAD and D3(BJ) (98 atoms): 510 s on 8 vCPUs (AMD EPYC).", "search for the step's paths with the learned potential PET-MAD and D3(BJ) (100 atoms): 10,851 s on 16 vCPUs (AMD EPYC).", "starts for a second search with the learned potential PET-MAD and D3(BJ) (100 atoms): 596 s on 8 vCPUs (AMD EPYC).", "searches for saddles and their ends with a learned potential, and not DFT (100 atoms): 147 s on one shared H100.", "single points on a second search's paths with the learned potential PET-MAD and D3(BJ) (100 atoms): 340 s on 4 vCPUs (AMD EPYC).", "first guesses at the step's saddles with the learned potential PET-MAD and D3(BJ) (100 atoms): 350 s on 16 vCPUs (Intel Xeon).", "relaxations with a learned potential, and not DFT (95 atoms): 41 s on one shared H100.", "checks of the proposed structures with the learned potential PET-MAD and D3(BJ) (100 atoms): 48 s on 8 vCPUs (AMD EPYC).", "single points of a molecule or a capped cluster in HSE06-D3(BJ), ωB97M-V, r²SCAN+rVV10, in a triple-zeta basis, in PySCF, 7 runs (2 to 14 atoms): 10 to 157 s each on 8 vCPUs (AMD EPYC, Intel Xeon).", "CCSD(T) of a molecule or a capped cluster in a triple-zeta basis, with MP2 in a quadruple-zeta one, in PySCF, 4 runs (12 to 14 atoms): 365 to 906 s each on 16 vCPUs (AMD EPYC, Intel Xeon).", "CCSD(T) of a molecule or a capped cluster in a triple-zeta basis, with MP2 in a quadruple-zeta one, in PySCF, 3 runs (2 to 9 atoms): 10 to 54 s each on 8 vCPUs (AMD EPYC, Intel Xeon)."]}